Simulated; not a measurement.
{"formula": "MnCuAs", "space_group": "Pnma", "property": "relaxed structure and formation energy", "method": {"name": "r²SCAN", "program": "dft", "known_error": "On compounds other than oxides and halides in our tests, it missed measured formation enthalpies by 0.06 eV per atom and volumes by 1.6% on average. Its competing phases and elements may have used one too. Put on one zero, their energies agreed within 0.13 meV per atom in nine of ten, but about one magnetic run in fifty ended in another state."}, "notes": ["The hull is built from a list of measured and predicted phases of these elements, in the same method. Most of those were relaxed by a learned potential and then loosely by DFT, which in a few left the potential's cell as it was.", "In our tests the cohesive energies of 22 transition metals missed by 0.4 eV per atom on average, and a compound carries its elements' errors in proportion.", "r²SCAN can choose the wrong magnetic order, or give one to a crystal that really has none."], "caution": "Some of these results are doubtful; see the notes after them.", "values": {"formation_energy_eV_per_atom": -0.248, "energy_above_hull_meV_per_atom": 49, "cohesive_energy_eV_per_atom": 3.58, "band_gap_eV": 0.09, "gap_is_direct": false, "least_direct_gap_eV": 0.16, "density_g_per_cm3": 7.06, "volume_Å3_per_atom": 15.16, "magnetic_order": "antiferromagnetic", "kind_of_order_is_decided_in_this_method": true, "net_moment_μB_per_formula_unit": 0.0, "dimensions_of_bonding": 3, "is_polar": false, "nearest_neighbours_Å": {"Cu–As": 2.44, "Mn–As": 2.56}, "neighbours": {"Mn": "5 As (1 at 2.56, 2 at 2.69 and 2 at 2.79 Å), 6 Cu at 2.79 to 3.23 Å and 2 Mn at 3.24 Å", "Cu": "4 As (1 at 2.44, 2 at 2.50 and 1 at 2.51 Å), 2 Cu at 2.60 Å and 5 Mn (1 at 2.79, 2 at 2.91 and 2 at 3.08 Å) [CuAs₄ tetrahedron, angles 98 to 117°]", "As": "4 Cu (1 at 2.44, 2 at 2.50 and 1 at 2.51 Å) and 5 Mn (1 at 2.56, 2 at 2.69 and 2 at 2.79 Å)"}, "lowest_mixture_of_other_formulas": [{"formula": "MnAs", "space_group": "P6_3/mmc", "share_of_atoms": 0.667, "formation_energy_eV_per_atom": -0.446, "structure_is_from": "the Materials Project"}, {"formula": "Cu", "share_of_atoms": 0.333}], "energy_above_that_mixture_meV_per_atom": 49}, "structure": {"cell": {"a": 6.554, "b": 3.845, "c": 7.22}, "sites": [["Mn", "4c", 0.0388, 0.25, 0.1768], ["Cu", "4c", 0.1182, 0.25, 0.5567], ["As", "4c", 0.2425, 0.25, 0.875]], "relaxed_in": "r²SCAN", "before_relaxation": {"source": "a calculated one from the Materials Project", "space_group": "Pnma", "cell": {"a": 6.619, "b": 3.858, "c": 7.305}, "sites": [["Mn", "4c", 0.0416, 0.25, 0.1863], ["Cu", "4c", 0.1198, 0.25, 0.5624], ["As", "4c", 0.2443, 0.25, 0.8795]]}}, "measured": ["The measured magnetic order of its Mn atoms is antiferromagnetic, with nearest Mn neighbours antiparallel, at 6 K, by neutron diffraction, on a single crystal (Emmanouilidou et al., arXiv:1708.09340, 2017).", "The measured ordered moment of its Mn atoms is 4.3 ± 0.2 μB, at 6 K, by neutron diffraction, on a single crystal of Cu₀.₉₈Mn₀.₉₆As (Emmanouilidou et al., arXiv:1708.09340, 2017).", "The measured Néel temperature of its Mn atoms is 360 K, by resistivity and neutron diffraction, on a single crystal of Cu₀.₉₅MnAs (Emmanouilidou et al., arXiv:1708.09340, 2017).", "The measured Debye temperature is 274 K, with any contribution of magnons not taken off, from the low-temperature heat capacity, on a single crystal (Zhang et al., arXiv:1709.03394, 2017).", "A real order can be non-collinear, or repeat over a longer distance than any of the few arrangements that are calculated.", "An ordered moment that is measured by neutrons includes the orbital part, and in an antiferromagnet is lowered by zero-point fluctuations of the spins, while a calculated one is the spin within a sphere."], "notes_on_the_results": {"notes": ["DFT reaches this structure both by itself and after a learned potential has taken the relaxation's first steps. No distortion of lower symmetry was looked for, except any that an order of spins or orbitals brings, so the crystal may be unstable against one.", "Through its 5 As, Mn shares edges with 6 Mn and 6 Cu, and corners with 8 Mn (Mn–As–Mn 135 to 141°) and 8 Cu. Through its 4 As, Cu shares edges with 6 Mn and 2 Cu, and corners with 8 Mn and 8 Cu (Cu–As–Cu 101 to 128°).", "The formation energy is relative to antiferromagnetic δ-Mn (lower in r²SCAN than its usual form), fcc Cu and black As (not its usual form).", "Another structure of this formula, one from the Materials Project in space group P4/nmm, lies 5 meV per atom above the crystal, which counts as a tie, and has nearly the same volume.", "The band gap is indirect, from a point near k = (0, 0.1, 0) to a point near k = (0.36, 0, 0). The least direct gap lies at a point near k = (0.37, 0, 0). Here k is in the reciprocal axes of the conventional cell.", "Calculated moments can open a gap as narrow as this crystal's in one that is really a metal, as r²SCAN's do in TaSe₂, though a real gap may also be wider."]}, "run_times": {"relaxation_and_ground_state": ["r²SCAN single point, 3 runs (12 atoms, spin-polarised): from 18 s (54 k-points) to 93 s (224 k-points) on 4 vCPUs, summing to 2.2 min.", "r²SCAN single point, 18 runs (spin-polarised): from 13 s (12 atoms, 250 k-points, light settings) to 30 s (24 atoms, 120 k-points, light settings) on 16 vCPUs (AMD EPYC), summing to 6.1 min.", "r²SCAN relaxation, 2 runs (12 atoms, spin-polarised): 29 s (90 k-points, 2 steps) and 1.7 min (224 k-points, 9 steps) on 4 vCPUs (AMD EPYC).", "r²SCAN relaxation, 2 runs (spin-polarised, 6 steps): 37 s (12 atoms, 224 k-points) and 66 s (24 atoms, 120 k-points) on 16 vCPUs (AMD EPYC).", "r²SCAN single point with band energies, 3 runs (12 atoms, 224 k-points, spin-polarised): from 27 s (bands at 7 k-points) to 51 s (bands at 139 k-points) on 16 vCPUs (AMD EPYC), summing to 1.8 min.", "Together these used 2.8 vCPU-hours."]}}